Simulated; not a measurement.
{"formula": "BiSc2IrO8", "space_group": "Cmmm", "property": "dielectric response", "method": {"name": "r²SCAN finite displacements for the vibrations and the Born charges, by forces and Berry phases, and HSE06 perturbation theory for the electronic permittivity, at 0 K, in its magnetic order", "program": "dft", "known_error": "In our tests of this method on magnetic insulators in which HSE06 gave a value, most of them with a U, the electronic permittivity was typically 5% from the measured one (12 crystals, whose mean errors reached 10%), and the static one typically 7% (15, many measured at room temperature, whose mean errors reached 21%), but no tested crystal had a moment on a 4d or 5d metal."}, "notes": ["Perturbation theory here doesn't take r²SCAN with spin, so the electronic permittivity is HSE06's, on the same structure.", "The indices and the reflectance, at normal incidence, hold well below the gap and above the vibrations, and the polarisability is by Clausius and Mossotti's relation. A single permittivity is a mean over directions, and the single index and the reflectance follow from the mean electronic permittivity. The principal indices are listed lowest first, and the birefringence is their spread.", "Tensors have x along a and y in the plane of a and b, and a Born tensor is that of the atom at its site's listed position, with a row for each direction of the field. An element's sites are numbered in the structure's order.", "The listed frequencies are harmonic, at Γ and transverse, with each degenerate set given once. Stability away from Γ wasn't calculated.", "The values leave out spin–orbit coupling.", "The remaining notes are on the crystal's structure and ground state.", "The magnetic orders were compared without spin–orbit coupling, which is strong on Ir, and can change which is lowest.", "r²SCAN can choose the wrong magnetic order, or give one to a crystal that really has none."], "caution": "Some of these results are doubtful; see the notes after them.", "values": {"static_permittivity": 21.3, "electronic_permittivity": 6.18, "ionic_permittivity": 15.1, "refractive_index": 2.49, "principal_refractive_indices": [2.102, 2.565, 2.747], "birefringence": 0.645, "reflectance_below_the_gap": 0.182, "electronic_polarisability_Å3_per_formula_unit": 22.2, "static_permittivity_tensor": [[29.7, 0, 0], [0, 16.6, 0], [0, 0, 17.5]], "electronic_permittivity_tensor": [[6.58, 0, 0], [0, 4.42, 0], [0, 0, 7.55]], "born_charges_e": [{"site": "Bi", "mean": 4.93, "tensor": [[5.48, 0, 0], [0, 2.94, 0], [0, 0, 6.37]]}, {"site": "Sc", "mean": 4.84, "tensor": [[5.36, 0, 0], [0, 4.82, 0], [0, 0, 4.33]]}, {"site": "Ir", "mean": 4.53, "tensor": [[7.35, 0, 0], [0, 3.65, 0], [0, 0, 2.58]]}, {"site": "O1", "mean": -2.71, "tensor": [[-3.73, 0, 0], [0, -1.3, 0], [0, 0, -3.1]]}, {"site": "O2", "mean": -2.95, "tensor": [[-5.48, 0, 0], [0, -1.11, 0], [0, 0, -2.27]]}, {"site": "O3", "mean": -1.95, "tensor": [[-1.29, 0, 0], [0, -2.85, 0.68], [0, 0.89, -1.71]]}], "infrared_active_frequencies_cm-1": [109, 154, 156, 212, 248, 251, 271, 326, 349, 389, 461, 462, 503, 545, 550, 592, 666], "permittivity_that_each_adds": [0.93, 1.21, 0.13, 0.54, 0.83, 4.2, 1.83, 0.12, 0.17, 2.21, 0.02, 0.08, 2.12, 0.06, 0.01, 0.63, 0.02], "other_optical_frequencies_cm-1": [113, 173, 222, 243, 258, 304, 359, 372, 406, 435, 448, 501, 599, 606, 628, 759], "highest_polar_longitudinal_frequency_cm-1": 768}, "structure": {"cell": {"a": 6.674, "b": 6.835, "c": 6.43}, "sites": [["Bi", "2a", 0, 0, 0], ["Sc", "4l", 0, 0.5, 0.2544], ["Ir", "2d", 0, 0, 0.5], ["O", "4g", 0.3119, 0, 0], ["O", "4h", 0.2873, 0, 0.5], ["O", "8n", 0, 0.1889, 0.2697]], "relaxed_in": "r²SCAN", "starting_structure": "a calculated one from the Alexandria database"}, "ground_state": {"method": "r²SCAN", "program": "dft", "energy_above_hull_meV_per_atom": 0, "magnetic_order": "antiferromagnetic"}, "notes_on_the_results": {"notes": ["Of the 15.1 that the ions add to the mean permittivity, 4.20 comes from the vibration at 251 cm⁻¹ (kinetic energy 53% Sc and 39% O), 2.21 from that at 389 cm⁻¹ (67% O, 22% Sc and 11% Ir) and 2.12 from that at 503 cm⁻¹ (95% O). The lowest vibration that adds 0.1 or more is at 109 cm⁻¹ (58% Bi, 31% Ir and 11% O), and adds 0.93. The polar vibrations' mean frequency, weighted by what each adds and taken over inverse squares, is 232 cm⁻¹.", "The lowest optical vibration's kinetic energy is 58% Bi, 31% Ir and 11% O, and the highest one's 100% O.", "Where the gap without exact exchange is narrow or closed, as it is here, HSE06's electronic permittivity can be far off.", "The structure's symmetry forbids piezoelectricity.", "For comparison, the crystal was relaxed again and calculated wholly in PBEsol, with a U of 2.5 eV on Ir. Its volume there is 0.6% smaller. Its gap on the k-mesh is then 0.72 eV. That gives a mean electronic permittivity of 8.95 and a static one of 24.4, with the lowest vibration at 107 cm⁻¹. That relaxation, and any run in PBEsol with phonons or Berry phases, count in this record's times, but not in its values.", "The remaining notes are on the crystal's structure and ground state.", "Without a U, the gap in r²SCAN of a compound with moments on an open d shell can be several times too narrow."]}, "run_times": {"this_property": ["r²SCAN finite-difference Γ-point phonons with their ground state (24 atoms, 75 k-points, spin-polarised): 7.6 min on 16 vCPUs (Intel Xeon).", "r²SCAN single point with Berry-phase polarisation, 18 runs (24 atoms, 6×6×6 k-mesh, spin-polarised): 10 s to 2.2 min each on 16 vCPUs, summing to 19 min.", "HSE06 single point (24 atoms, 32 k-points, spin-polarised): 92 s on 16 vCPUs (Intel Xeon).", "HSE06 DFPT permittivity and Born charges with their ground state (24 atoms, 32 k-points, further k-points of its own for the field's response, spin-polarised): 9.3 min on 32 vCPUs (Intel Xeon).", "PBEsol+U single point, 4 runs (24 atoms, spin-polarised): from 9 s (16 k-points, light settings) to 16 s (32 k-points) on 4 vCPUs (AMD EPYC), summing to 49 s.", "PBEsol+U single point (24 atoms, 128 k-points, spin-polarised): 12 s on 16 vCPUs (AMD EPYC).", "PBEsol+U search for the lowest filling of the orbitals, 2 runs (24 atoms, 16 k-points, spin-polarised, light settings): 11 to 15 s each on 4 vCPUs (AMD EPYC).", "PBEsol+U relaxation (24 atoms, 72 k-points, spin-polarised, 6 steps): 16 s on 16 vCPUs (AMD EPYC).", "PBEsol+U single point with band energies, 3 runs (24 atoms, 128 k-points, spin-polarised): from 13 s (bands at 15 k-points) to 26 s (bands at 96 k-points) on 16 vCPUs (AMD EPYC), summing to 56 s.", "PBEsol+U DFPT Γ-point phonons, permittivity and Born charges with their ground state (24 atoms, 128 k-points, further k-points of its own for the field's response, spin-polarised): 4.5 min on 16 vCPUs (Intel Xeon).", "Together these used 14 vCPU-hours."]}}